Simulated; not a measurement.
{"formula": "KBaBi", "space_group": "P6_3/mmc", "property": "relaxed structure and formation energy", "method": {"name": "r²SCAN+rVV10", "program": "our DFT code"}, "notes": ["A learned potential took the relaxation's first steps, and DFT finished it. No distortion of lower symmetry was looked for, except any that an order of spins or orbitals brings, so the crystal may be unstable against one.", "The values with spin–orbit coupling rest on a further run, with no atom moved. All the others leave it out. In our tests on six compounds, our DFT code and VASP differed by 0.01 eV per atom on average in the coupling's effect on the formation energy.", "The hull is built from a list of measured and predicted phases of these elements, in the same method. Most of those were relaxed by a learned potential and then loosely by DFT, which in a few left the potential's cell as it was.", "Without spin–orbit coupling, which lowers free atoms of Tl, Pb, Bi and Po, the cohesive energy is too high.", "The formation energy is relative to bcc K, bcc Ba and rhombohedral Bi.", "Its two gaps alone don't show whether spin–orbit coupling has inverted the bands.", "Without spin–orbit coupling, the gap in r²SCAN+rVV10 of a compound of Pb, Bi or Po can be far wider than the real one, as it is in PbTe and Bi₂Te₃.", "With spin–orbit coupling a gap in r²SCAN+rVV10 is usually too narrow, unless the bands are inverted, so it needn't be nearer the real one than the gap without."], "caution": "Some of these results are doubtful; see the notes after them.", "values": {"formation_energy_eV_per_atom": -0.941, "energy_above_hull_meV_per_atom": 0, "cohesive_energy_eV_per_atom": 2.84, "band_gap_eV": 0.37, "gap_is_direct": true, "least_direct_gap_eV": 0.37, "density_g_per_cm3": 5.34, "volume_Å3_per_atom": 39.98, "magnetic_order": "none", "formation_energy_with_spin_orbit_eV_per_atom": -0.927, "band_gap_with_spin_orbit_eV": 0.24, "least_direct_gap_with_spin_orbit_eV": 0.24, "dimensions_of_bonding": 3, "is_polar": false, "nearest_neighbours_Å": {"Ba–Bi": 3.51, "K–K": 3.74}, "neighbours": {"K": "2 K at 3.74 Å, 6 Ba at 3.98 Å and 6 Bi at 3.98 Å", "Ba": "5 Bi (3 at 3.51 and 2 at 3.74 Å) and 6 K at 3.98 Å", "Bi": "5 Ba (3 at 3.51 and 2 at 3.74 Å) and 6 K at 3.98 Å"}, "lowest_mixture_of_other_formulas": [{"formula": "Ba3Bi2", "space_group": "I-42d", "share_of_atoms": 0.556, "formation_energy_eV_per_atom": -1.177, "structure_is_by_analogy": true}, {"formula": "K3Bi", "space_group": "P6_3/mmc", "share_of_atoms": 0.444, "formation_energy_eV_per_atom": -0.507, "structure_is_from": "the Materials Project"}], "energy_above_that_mixture_meV_per_atom": -62}, "structure": {"cell": {"a": 6.083, "c": 7.486}, "sites": [["K", "2a", 0, 0, 0], ["Ba", "2c", "1/3", "2/3", 0.25], ["Bi", "2d", "1/3", "2/3", 0.75]], "relaxed_in": "r²SCAN+rVV10", "before_relaxation": {"source": "a calculated one from the Open Quantum Materials Database", "space_group": "P6_3/mmc", "cell": {"a": 6.178, "c": 7.591}, "sites": [["K", "2a", 0, 0, 0], ["Ba", "2c", "1/3", "2/3", 0.25], ["Bi", "2d", "1/3", "2/3", 0.75]]}}, "notes_on_the_results": {"notes": ["With a gap as narrow as this crystal's, r²SCAN+rVV10 can put the wrong valley lowest, as it does in Ge.", "Another structure of this formula, one built by analogy with a form of NaBaBi, in space group P-62m, lies 60 meV per atom above the crystal.", "The relaxed crystal is itself among the listed phases, one from OQMD.", "No moments survive from a start with parallel spins.", "The band gap is direct, at Γ."], "on_the_method": {"known_error": "On compounds with a large volume per atom in our tests, it missed measured formation enthalpies by 0.06 eV per atom and volumes by 1.7% on average. Its competing phases and elements may have used any of our builds. Put on one zero, their energies agreed within 0.13 meV per atom in nine of ten, but about one magnetic run in fifty ended in another state."}}, "run_times": {"relaxation_and_ground_state": ["The learned potential PET-MAD, first guess at the structure, which DFT may not use (6 atoms): 11 s on 4 vCPUs (Intel Xeon).", "Our DFT code, r²SCAN+rVV10 single point, 4 runs (6 atoms): from 7 s (4×4×4 k-mesh, spin-polarised, light settings) to 9 s (48 k-points, spin-polarised) on 4 vCPUs, summing to 31 s.", "Our DFT code, r²SCAN+rVV10 relaxation, 2 runs (6 atoms): 10 s (180 k-points, 2 steps) and 21 s (100 k-points, 5 steps) on 4 vCPUs.", "Our DFT code, r²SCAN+rVV10 single point with band energies, 2 runs (6 atoms, 5×5×5 k-mesh): 6 s (bands at 3 k-points) and 14 s (bands at 68 k-points) on 4 vCPUs.", "Our DFT code, r²SCAN+rVV10+SOC single point with band energies, 2 runs (6 atoms, 4×4×4 k-mesh): 7 s (bands at 9 k-points) and 7 s (with a search for the band edges over many further k-points) on 16 vCPUs (AMD EPYC).", "Together these used 9.9 vCPU-minutes."]}}